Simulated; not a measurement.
{"formula": "Be2(BO3)(OH)", "space_group": "Pbca", "property": "elastic stiffness", "method": {"name": "r²SCAN, from the stresses under strains of about 1% with the atoms relaxed, at 0 K", "program": "dft", "known_error": "In our tests of r²SCAN on semiconductors and insulators without moments, the bulk modulus was typically 6% from the measured one (167 crystals), and the shear modulus 4%, mostly too high (57)."}, "notes": ["The constants are the independent ones, in Voigt's notation, with x along a and y in the plane of a and b.", "The first three moduli are a polycrystal's, as Hill's means of Reuss's and Voigt's bounds, and they give the sound speeds and the Debye temperature. The hydrostatic bulk modulus is a single crystal's, in the limit of zero pressure. The minimum conductivity is Cahill's estimate of what vibrations alone would carry in the same solid fully disordered, at high temperature, and isn't the crystal's.", "An elastically stable crystal can still have unstable vibrations.", "The remaining notes are on the crystal's structure and ground state.", "The gap in r²SCAN is typically 20 to 30% too narrow, by our tests."], "structure": {"cell": {"a": 4.426, "b": 9.762, "c": 12.139}, "sites": [["Be", "8c", 0.2227, 0.2365, 0.068], ["Be", "8c", 0.24, 0.0015, 0.1889], ["H", "8c", 0.0396, 0.186, 0.7237], ["B", "8c", 0.2267, 0.1057, 0.3933], ["O", "8c", 0.0825, 0.6, 0.1026], ["O", "8c", 0.1173, 0.687, 0.4658], ["O", "8c", 0.1187, 0.5368, 0.3125], ["O", "8c", 0.2051, 0.1618, 0.6746]], "relaxed_in": "r²SCAN", "starting_structure": "a calculated one from the Materials Project"}, "values": {"bulk_modulus_GPa": 79.8, "shear_modulus_GPa": 66.3, "young_modulus_GPa": 156, "poisson_ratio": 0.17, "elastically_stable": true, "elastic_constants_GPa": {"C11": 343, "C12": 37.7, "C13": 24.8, "C22": 105, "C23": 45.2, "C33": 120, "C44": 71.8, "C55": 91.8, "C66": 50.8}, "density_g_per_cm3": 2.38, "hydrostatic_bulk_modulus_GPa": 72.4, "bulk_modulus_bounds_GPa": [72.4, 87.1], "shear_modulus_bounds_GPa": [59.1, 73.6], "universal_anisotropy_index": 1.4, "bulk_over_shear_modulus": 1.2, "young_moduli_along_x_y_z_GPa": [329, 85.8, 100], "linear_compressibilities_along_x_y_z_per_TPa": [1.8, 6.49, 5.52], "longitudinal_sound_speed_km_per_s": 8.41, "transverse_sound_speed_km_per_s": 5.28, "mean_sound_speed_km_per_s": 5.82, "debye_temperature_K": 859, "minimum_lattice_thermal_conductivity_W_per_m_K": 2.6}, "measured": ["Measured: density 2.3663 g/cm³ (hambergite, X-ray).", "Measured: density 2.35 g/cm³ (hambergite, specific gravity).", "Measured: density 2.35 g/cm³ (hambergite, 298 K)."], "ground_state": {"method": "r²SCAN", "program": "dft", "energy_above_hull_meV_per_atom": 0, "magnetic_order": "none"}, "run_times": {"this_property": ["r²SCAN relaxation in a fixed cell for the elastic constants, 7 runs (64 atoms, 40 k-points): from 16 s (1 step) to 35 s (5 steps) on 16 vCPUs (AMD EPYC), summing to 3.5 min."]}}